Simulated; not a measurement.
{"formula": "BaNb2F12", "space_group": "P1", "property": "spin–orbit splittings at the band edges", "method": {"name": "r²SCAN with spin–orbit coupling", "program": "dft", "known_error": "In our tests on 11 semiconductors with no atom heavier than tellurium, r²SCAN's split-off energies were typically 5% under the measured ones (in Carrier and Wei, arXiv:cond-mat/0403409), while its gaps are usually too narrow, and its spin splittings have had only one test against measurement (Sakano et al., arXiv:1205.3005)."}, "notes": ["The bands, and so the gap, were made self-consistent with spin–orbit coupling, with no atom moved.", "Coordinates of k are in the reciprocal axes of the conventional cell.", "The remaining notes are on the crystal's structure and ground state.", "The gap of a halide in r²SCAN is typically 25 to 35% too narrow, by our tests."], "caution": "The crystal's structure or ground state is in some doubt; see the notes after the results.", "structure": {"cell": {"a": 5.683, "b": 5.68, "c": 8.769, "alpha": 79.09, "beta": 85.63, "gamma": 62.79}, "sites": [["Ba", "1a", 0, 0, 0], ["Nb", "1a", 0.3573, 0.2681, 0.2209], ["Nb", "1a", 0.3333, 0.4605, 0.6364], ["F", "1a", 0.0032, 0.7093, 0.5547], ["F", "1a", 0.124, 0.1261, 0.2978], ["F", "1a", 0.2249, 0.6231, 0.261], ["F", "1a", 0.6496, 0.1953, 0.751], ["F", "1a", 0.4478, 1.0128, 0.0743], ["F", "1a", 0.279, 0.6889, 0.7812], ["F", "1a", 0.3731, 0.2385, 0.4745], ["F", "1a", 0.547, 0.4095, 0.0618], ["F", "1a", 0.5361, 0.5908, 0.5058], ["F", "1a", 0.7065, 0.0223, 0.2833], ["F", "1a", 1.1684, 0.2578, 0.7583], ["F", "1a", 1.0705, 0.4709, 0.0599]], "relaxed_in": "r²SCAN", "starting_structure": "a calculated one from the Open Quantum Materials Database"}, "values": {"r²SCAN_gap_without_the_coupling_eV": 5.46, "r²SCAN_gap_with_the_coupling_eV": 5.44, "valence_top_at": "near k = (0.04, 0.04, 0.08)", "conduction_bottom_at": "near k = (0.04, 0.04, 0.08)", "valence_spin_splitting_meV": 3, "valence_spin_splitting_coefficient_α_eV_Å": "under 0.05", "conduction_spin_splitting_meV": 6, "conduction_spin_splitting_coefficient_α_eV_Å": "under 0.05"}, "ground_state": {"method": "r²SCAN", "program": "dft", "energy_above_hull_meV_per_atom": 26, "magnetic_order": "none"}, "notes_on_the_results": {"notes": ["Without the coupling, neither edge is a threefold level that lies clear of the other bands, so no split-off energy is given.", "Spins at the valence edge: the band's two branches lie 3.3 meV apart. The edge lies 0.075 Å⁻¹ from Γ, where time reversal makes them meet, and under 1 meV higher than the band there. Near Γ they have no splitting that is linear in k, or one with a coefficient under 0.05 eV Å. The fit gives about 0.030, which is too small to be resolved here.", "Spins at the conduction edge: the band's two branches lie 5.9 meV apart. The edge lies 0.075 Å⁻¹ from Γ, where time reversal makes them meet, and 2.0 meV lower than the band there. Near Γ they have no splitting that is linear in k, or one with a coefficient under 0.05 eV Å. The fit gives about 0.048, which is too small to be resolved here.", "The remaining notes are on the crystal's structure and ground state.", "The crystal's relaxation moved far from the starting structure."]}, "run_times": {"this_property": ["r²SCAN+SOC single point with band energies (15 atoms, 40 k-points, with a search for the band edges over many further k-points): 53 s on 16 vCPUs (AMD EPYC)."]}}